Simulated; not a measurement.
{"material": "amorphous SiO₂/largely crystalline HfO₂ with an oxide layer of 50% Pb and 50% Ti", "family": "dipole layers between amorphous silica and largely crystalline hafnia", "design": {"dopant": "Ti", "codopant": "Pb", "share": 50}, "added_cations_1e14_per_cm2": {"Pb": 3.63, "Ti": 3.63}, "method": "Learned potentials made this structure. NEP89 quenched the two films, and PET-MAD relaxed them, and then, with every mass set to 25 u, melted the middle of the stack at 5000 K, held it at 3200 K for 4.5 ps, cooled it to 1400 K in 9 ps and then to 100 K, and relaxed it. r²SCAN at 500 eV (PAW, Γ point, dipole correction) then relaxed it for up to 12 steps, towards 0.12 eV/Å. Atoms tagged 0 stayed where the potentials put them, and those tagged 2 moved as one body. The undoped stacks' and crystalline oxides' values were calculated beforehand in the DFT code, with the same PAW files. A threshold shift is the vacuum step of a blank, which is the same stack with a layer of HfO₂, less this stack's.", "check_against_measurements": "This method missed its check: for six elements, differences between mean shifts were 0.32 V off, where 0.25 was allowed and predicting no change gives 0.44. That supports a large change's direction, and not its size. The other quantities are unchecked. No measured shift was compared for Pb. Measured with Ti alone, in other stacks: about +0.25 V for 1 nm of its oxide (Maeng et al., Applied Physics Letters 96, 082905, 2010).", "limits": "There is no silicon channel, gate metal or fixed charge, and the layer was put at the interface by hand. The potentials have no explicit long-range electrostatics. PET-MAD's energies favour large dipoles more than r²SCAN's do, so it probably exaggerates differences between layers. The slab's free faces can set its gap. The melt's height is fixed by an assumed volume for each oxide, which the added thickness mostly repeats.", "note": "This is one small glass. Its step scatters from glass to glass by 0.6 to 1.2 V, depending on the layer, so only the mean of many is a prediction. A state's shares are as the DFT code divides it among the atoms, and another division would give other shares.", "zero_of_the_shifts": "The blank only adds HfO₂ to HfO₂, which should shift nothing, yet its vacuum step lies 0.26 ± 0.05 V from that of the stack with no layer, for an unknown cause. So the zero of these shifts is unsure by about that much, and those from the blank were mostly more negative than the measured ones.", "threshold_shift_of_all_cells_V": {"mean": -0.456, "standard_error": 0.061, "cells": 127, "mean_from_the_stack_with_no_layer": -0.196}, "r2SCAN": {"vacuum_step_hafnia_less_silica_eV": -1.754, "slab_gap_eV": 3.125, "highest_filled_state_shares": {"O": 0.76, "Si": 0.03, "Hf": 0.01, "Ti": 0.02, "Pb": 0.19}, "lowest_empty_state_shares": {"O": 0.21, "Si": 0.0, "Hf": 0.04, "Ti": 0.69, "Pb": 0.05}, "threshold_shift_V": 0.371, "largest_force_left_eV_per_angstrom": 0.09, "dopants": {"Pb": {"effective_coordination_number": 3.22, "oxygen_bond_angstrom": 2.338, "share_of_its_oxygens_on_Si": 0.5, "share_of_its_oxygens_on_Hf": 0.5}, "Ti": {"effective_coordination_number": 4.48, "oxygen_bond_angstrom": 1.876, "share_of_its_oxygens_on_Si": 0.33, "share_of_its_oxygens_on_Hf": 0.61}}, "Si_O_Si_bridges": 42, "oxygens_on_one_Si": 12, "O_O_bonds": 0}, "structure_from_the_learned_potentials": {"cell_angstrom": [10.5, 10.5, 29.0], "elements": "O O O O O O O O Si O Si O O O Si O Si O O Si O Si O O Si Si Si O O O Si O O O Si O Si O O O Si O O O O O O O O Si Si Si Si O Si O O O O Si O O Si O Si O Si O O O Si Si Hf O O Hf Hf O O O O Hf O O O O O Hf O Hf O O O O Hf O O Hf O Hf O Hf O O O O O O Hf O O O O Hf Hf Hf O Hf O O Hf O O O Hf O Hf O O O Hf Hf O O Hf O Hf O O O Hf O Hf O Ti O O Pb O O O O O O O Pb Ti Pb O O Ti O Pb Ti", "tags": "00101010110110110010100000011110010101010110100010100010111100111010101121212222121221211112112121121212221122221211212211212212212211211112121111111111111111111111", "positions_angstrom": [[5.346, 7.885, 5.375], [6.791, 5.822, 5.776], [6.154, 0.662, 9.992], [0.037, 2.566, 6.591], [6.095, 6.582, 11.408], [3.437, 4.273, 8.01], [6.844, 6.125, 18.262], [1.665, 0.792, 5.623], [3.58, 9.079, 10.974], [8.009, 1.053, 12.448], [1.586, 2.216, 6.385], [7.208, 4.939, 9.71], [2.094, 8.563, 11.339], [2.336, 8.826, 7.121], [7.286, 10.241, 9.288], [1.804, 3.162, 9.984], [7.77, 0.373, 6.224], [4.191, 5.452, 5.751], [8.492, 5.392, 11.956], [1.474, 7.513, 7.598], [5.003, 1.734, 12.07], [8.383, 5.905, 6.045], [7.542, 0.557, 7.819], [5.347, 9.317, 7.571], [9.937, 8.491, 5.835], [5.214, 8.133, 8.686], [2.143, 9.734, 5.76], [0.377, 4.066, 11.976], [4.681, 8.786, 12.118], [4.01, 8.156, 9.705], [9.24, 0.606, 11.541], [5.153, 6.782, 7.77], [8.458, 3.424, 7.91], [1.784, 1.767, 12.315], [2.932, 2.97, 8.825], [3.612, 0.124, 10.584], [5.375, 6.476, 6.173], [6.701, 8.025, 13.524], [8.534, 5.994, 7.67], [1.912, 5.67, 14.336], [9.028, 3.075, 6.412], [6.23, 4.054, 11.991], [9.822, 4.877, 9.721], [8.937, 9.77, 5.924], [0.202, 6.679, 11.414], [9.098, 7.178, 5.298], [3.725, 9.862, 5.319], [1.899, 6.135, 6.818], [8.632, 10.256, 10.235], [8.52, 4.809, 8.78], [5.499, 7.473, 12.629], [2.922, 4.879, 6.579], [5.168, 9.394, 5.943], [10.449, 7.977, 7.289], [9.558, 9.22, 16.343], [0.84, 8.941, 5.056], [6.671, 8.672, 9.37], [10.108, 1.818, 10.827], [10.335, 10.453, 12.641], [0.921, 2.665, 11.261], [6.382, 10.398, 5.51], [2.355, 1.893, 7.771], [1.649, 7.082, 10.791], [4.264, 2.429, 9.569], [5.354, 3.075, 12.914], [8.192, 1.866, 5.715], [4.783, 1.26, 10.539], [2.261, 3.598, 5.787], [1.568, 7.153, 9.174], [8.988, 4.465, 5.56], [9.973, 5.238, 11.295], [7.003, 5.249, 11.279], [3.905, 2.457, 23.519], [4.535, 8.012, 16.765], [2.616, 4.21, 23.889], [8.416, 2.399, 19.858], [1.24, 4.209, 22.419], [0.118, 9.46, 22.123], [7.897, 5.952, 21.928], [7.892, 9.454, 21.928], [3.949, 3.797, 13.302], [3.902, 9.457, 23.52], [4.359, 5.631, 18.811], [5.371, 5.958, 22.121], [5.056, 7.707, 23.94], [3.958, 0.47, 19.604], [2.644, 9.458, 21.936], [5.461, 7.603, 18.598], [6.313, 1.075, 16.437], [10.481, 2.101, 16.57], [6.177, 2.621, 14.22], [7.862, 7.706, 23.881], [3.928, 0.319, 16.93], [7.091, 2.522, 18.303], [1.239, 7.71, 22.421], [9.266, 7.772, 20.021], [2.611, 0.708, 23.891], [5.628, 0.871, 18.385], [1.488, 0.684, 20.301], [3.908, 5.957, 23.517], [6.412, 9.432, 18.404], [6.491, 4.209, 22.414], [1.756, 4.142, 20.031], [10.302, 7.71, 23.944], [5.058, 4.208, 23.942], [2.614, 7.71, 23.892], [2.381, 9.95, 14.525], [9.196, 0.596, 19.951], [9.15, 9.457, 23.512], [2.648, 5.961, 21.936], [0.12, 2.46, 22.123], [5.366, 9.46, 22.124], [6.779, 4.301, 20.264], [9.152, 2.458, 23.513], [3.015, 9.261, 16.344], [0.168, 7.686, 18.494], [5.054, 0.709, 23.944], [5.809, 4.25, 18.461], [7.86, 0.71, 23.877], [10.301, 0.708, 23.941], [2.62, 9.534, 19.861], [9.386, 4.345, 20.09], [7.863, 4.211, 23.89], [9.217, 9.161, 17.963], [6.484, 0.709, 22.412], [7.894, 2.466, 21.929], [8.058, 9.514, 19.776], [0.123, 5.96, 22.128], [10.305, 4.207, 23.943], [1.41, 7.748, 20.281], [1.237, 0.709, 22.419], [9.152, 5.956, 23.515], [10.295, 0.117, 16.023], [1.867, 2.09, 17.786], [6.486, 7.709, 22.411], [3.914, 7.917, 19.817], [8.169, 6.021, 19.852], [1.479, 6.061, 18.328], [6.023, 4.156, 16.484], [2.646, 2.455, 21.937], [2.74, 6.106, 19.83], [5.368, 2.46, 22.123], [2.645, 2.209, 19.598], [8.24, 8.977, 15.46], [1.223, 0.631, 13.68], [0.109, 7.919, 16.321], [1.237, 2.006, 14.935], [6.886, 7.181, 15.527], [8.747, 2.682, 15.774], [9.525, 5.963, 18.203], [4.431, 2.747, 18.662], [1.858, 9.049, 18.014], [6.712, 7.669, 20.306], [0.473, 4.179, 16.726], [6.687, 0.762, 20.221], [3.328, 2.435, 16.06], [6.953, 2.673, 15.942], [6.777, 0.008, 13.9], [4.526, 6.582, 13.575], [2.699, 6.0, 11.409], [0.164, 4.474, 18.572], [9.93, 2.675, 18.456], [10.408, 5.704, 15.196], [3.147, 5.447, 13.131]]}, "structure_after_r2SCAN": {"cell_angstrom": [10.5, 10.5, 29.0], "elements": "O O O O O O O O Si O Si O O O Si O Si O O Si O Si O O Si Si Si O O O Si O O O Si O Si O O O Si O O O O O O O O Si Si Si Si O Si O O O O Si O O Si O Si O Si O O O Si Si Hf O O Hf Hf O O O O Hf O O O O O Hf O Hf O O O O Hf O O Hf O Hf O Hf O O O O O O Hf O O O O Hf Hf Hf O Hf O O Hf O O O Hf O Hf O O O Hf Hf O O Hf O Hf O O O Hf O Hf O Ti O O Pb O O O O O O O Pb Ti Pb O O Ti O Pb Ti", "tags": "00101010110110110010100000011110010101010110100010100010111100111010101121212222121221211112112121121212221122221211212211212212212211211112121111111111111111111111", "positions_angstrom": [[5.346, 7.885, 5.375], [6.791, 5.822, 5.776], [6.102, 0.646, 9.988], [0.037, 2.566, 6.591], [6.08, 6.704, 11.251], [3.437, 4.273, 8.01], [6.701, 6.628, 17.989], [1.665, 0.792, 5.623], [3.507, 9.159, 10.9], [7.9, 1.234, 12.398], [1.586, 2.216, 6.385], [7.186, 4.94, 9.666], [2.017, 8.662, 11.266], [2.336, 8.826, 7.121], [7.255, 10.253, 9.279], [1.795, 3.188, 9.976], [7.77, 0.373, 6.224], [4.191, 5.452, 5.751], [8.425, 5.465, 11.918], [1.474, 7.513, 7.598], [4.929, 1.838, 12.015], [8.383, 5.905, 6.045], [7.542, 0.557, 7.819], [5.347, 9.317, 7.571], [9.937, 8.491, 5.835], [5.214, 8.133, 8.686], [2.143, 9.734, 5.76], [0.328, 4.148, 11.965], [4.607, 8.87, 12.047], [3.967, 8.222, 9.652], [9.134, 0.736, 11.516], [5.153, 6.782, 7.77], [8.458, 3.424, 7.91], [1.652, 1.851, 12.312], [2.932, 2.97, 8.825], [3.538, 0.208, 10.528], [5.375, 6.476, 6.173], [6.785, 8.239, 13.282], [8.534, 5.994, 7.67], [2.035, 5.958, 14.351], [9.028, 3.075, 6.412], [6.094, 4.205, 11.903], [9.813, 4.922, 9.72], [8.937, 9.77, 5.924], [0.16, 6.746, 11.425], [9.098, 7.178, 5.298], [3.725, 9.862, 5.319], [1.899, 6.135, 6.818], [8.578, 10.322, 10.243], [8.52, 4.809, 8.78], [5.554, 7.624, 12.483], [2.922, 4.879, 6.579], [5.168, 9.394, 5.943], [10.449, 7.977, 7.289], [9.399, 9.705, 16.064], [0.84, 8.941, 5.056], [6.666, 8.678, 9.369], [10.008, 1.941, 10.789], [10.198, 10.57, 12.608], [0.85, 2.744, 11.231], [6.382, 10.398, 5.51], [2.355, 1.893, 7.771], [1.595, 7.163, 10.778], [4.291, 2.475, 9.527], [5.242, 3.211, 12.816], [8.192, 1.866, 5.715], [4.746, 1.294, 10.5], [2.261, 3.598, 5.787], [1.532, 7.151, 9.17], [8.988, 4.465, 5.56], [9.922, 5.309, 11.286], [6.951, 5.342, 11.2], [3.737, 2.984, 23.255], [4.485, 8.505, 16.532], [2.448, 4.737, 23.625], [8.237, 2.931, 19.611], [1.072, 4.736, 22.156], [-0.051, 9.986, 21.859], [7.729, 6.479, 21.665], [7.724, 9.981, 21.664], [3.833, 3.918, 13.223], [3.734, 9.984, 23.256], [4.209, 6.138, 18.571], [5.202, 6.485, 21.858], [4.888, 8.234, 23.677], [3.79, 0.944, 19.294], [2.475, 9.984, 21.673], [5.317, 8.101, 18.372], [6.441, 1.39, 16.288], [10.378, 2.558, 16.355], [6.063, 2.807, 14.126], [7.693, 8.233, 23.617], [3.881, 0.908, 16.616], [6.944, 3.055, 18.021], [1.071, 8.237, 22.157], [9.095, 8.298, 19.714], [2.443, 1.234, 23.627], [5.494, 1.371, 18.119], [1.336, 1.197, 20.056], [3.739, 6.484, 23.253], [6.263, 9.932, 18.22], [6.323, 4.736, 22.15], [1.584, 4.666, 19.771], [10.134, 8.237, 23.681], [4.89, 4.735, 23.678], [2.445, 8.237, 23.629], [2.228, 10.187, 14.37], [9.031, 1.137, 19.736], [8.982, 9.984, 23.248], [2.479, 6.488, 21.672], [-0.048, 2.986, 21.859], [5.198, 9.986, 21.86], [6.627, 4.81, 19.987], [8.984, 2.985, 23.249], [3.007, 9.775, 16.154], [0.013, 8.191, 18.206], [4.885, 1.235, 23.68], [5.652, 4.76, 18.168], [7.692, 1.237, 23.613], [10.132, 1.235, 23.677], [2.44, 10.046, 19.601], [9.244, 4.859, 19.865], [7.695, 4.737, 23.626], [9.149, 9.787, 17.696], [6.315, 1.236, 22.148], [7.726, 2.993, 21.665], [7.923, 10.046, 19.515], [-0.045, 6.487, 21.864], [10.137, 4.734, 23.679], [1.23, 8.267, 20.006], [1.069, 1.236, 22.155], [8.984, 6.483, 23.251], [10.152, 0.566, 15.577], [1.696, 2.571, 17.603], [6.318, 8.236, 22.147], [3.74, 8.429, 19.552], [8.014, 6.531, 19.588], [1.337, 6.584, 18.041], [5.919, 4.584, 16.209], [2.477, 2.982, 21.674], [2.577, 6.63, 19.554], [5.2, 2.986, 21.86], [2.518, 2.709, 19.367], [8.033, 9.404, 15.287], [0.978, 0.838, 13.718], [-0.103, 8.374, 16.076], [1.208, 2.407, 14.829], [6.95, 7.408, 15.305], [8.683, 3.194, 15.521], [9.383, 6.448, 17.956], [4.3, 3.26, 18.463], [1.746, 9.566, 17.728], [6.561, 8.155, 20.062], [0.372, 4.623, 16.496], [6.53, 1.323, 19.961], [3.152, 3.105, 15.825], [6.912, 3.058, 15.802], [6.574, 0.244, 13.814], [4.688, 6.685, 13.5], [2.692, 6.141, 11.413], [0.021, 4.959, 18.352], [9.743, 3.194, 18.207], [10.435, 6.136, 14.925], [3.213, 5.655, 13.102]]}, "run_times": ["melt and quench of 2 cells with the learned potential PET-MAD, 64 runs (164 atoms): 3,334 to 6,077 s each on 4 vCPUs (AMD EPYC).", "r²SCAN relaxation, 127 runs (164 atoms): 115 to 1,108 s each on 16 vCPUs (AMD EPYC, Intel Xeon).", "HSE06 single point, 4 runs (164 atoms): 477 to 693 s each on 16 vCPUs (AMD EPYC)."]}